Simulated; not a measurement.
{"step": "Hf(N(CH3)2)4(NH)* → Hf(HN(CH3)2)(N(CH3)2)3N*", "face": "HfN(100)", "about": "Part of a network of reactions for the thermal atomic layer deposition of HfN on itself. The slab was cut from the crystal at rev-vdW-DF2's lattice (a = 4.529 Å), and is 6.9 Å thick, with its lowest 50% of atoms held and Hf and N outermost. In rev-vdW-DF2 it had the lowest surface energy of 6 endings with the film's own formula, of 6 low-index faces that aren't polar, each in its smallest cell. In rev-vdW-DF2's tests of this slab with Cl, CO and an adatom, a finer k-mesh than the energies' moved an energy of adsorption by up to 0.02 eV (1.1%), a wider cell (where the site was the same) by 0.01 eV (0.6%), and more held layers by 0.07 eV (3.0%), where the percentages are of those energies' mean size. Its low work function can bring the program's warning of density in the vacuum, but 7.5 Å more vacuum moved the energies of NH₃, NH₂ and Br by at most 0.001 eV (0.1% of their binding). Vibrations are taken on a rigid slab, so by the reduced mass the stretch of a bond to one of its N, other than H's, can be a quarter or more too low.", "method": "Plane-wave PAW DFT in our DFT code. rev-vdW-DF2 made the structures and vibrations, from starts that learned potentials proposed, and r²SCAN+rVV10, optB88-vdW and RPBE are single points on those structures. optB88-vdW is close kin to rev-vdW-DF2, so their agreement shows little, and RPBE has no dispersion, so it binds large fragments too weakly. A star marks what is adsorbed. Each fragment is alone in its cell on a clean face, where a film that grows is crowded and rough. Energies are electronic, with no zero-point energy unless they say so. The slab is Hf60N60, with its lowest 60 atoms held, in a cell of 1.54 nm² by 27.5 Å, with a dipole correction. Its k-mesh is 2×2 shifted for structures and 3×3 shifted for energies, which are extrapolated from a Gaussian smearing of 0.2 eV. Each energy had a search for lower electronic states. rev-vdW-DF2's also tested for a magnet, and the other methods have spin only where it found one. Wavenumbers are with the slab held still, so by the reduced mass the stretch of a bond to one of its atoms is too low, by up to about half where that atom is much the lighter. Reactants and products are each at their lowest found, and apart, from runs that aren't among those timed here. Atoms count as bonded within 1.22 times the sum of their covalent radii plus 0.1 Å, and hollows of different stacking aren't told apart.", "search": "The learned potential PET-MAD began 18 scans and 40 guesses with the bonds half made, and refined the lowest, which it also tried at 24 other places. Another learned potential climbed from 32 copies of the lowest tops. DFT tried 1 of the lowest paths, and a lower one may exist. Moves between sites and conformers are taken to be faster than the step. One calculator jumped between all these structures, which is the likely cause of any warning on its trajectory's energy.", "known_errors": ["Against 15 barriers of small molecules on Ru, Rh, Ir and NiAl, derived from measurements (three are those of functionals that match molecular beams, one of them RPBE), the mean absolute error was 0.41 eV (46% of the mean size) in rev-vdW-DF2, 0.50 (55%) in r²SCAN+rVV10, 0.35 (39%) in optB88-vdW and 0.16 (18%) in RPBE. On average rev-vdW-DF2 put the 7 from the gas 0.56 eV (77%) too low, the 5 splittings on the surface 0.29 eV (31%) too low and the 3 recombinations 0.28 eV (22%) too high. In rev-vdW-DF2, 29 differences between them of over 0.2 eV (0.87 on average) were 58% off, and 86% had the right sign. So rev-vdW-DF2 missed our pass mark (0.2 eV and 25%, with differences under 50% off and 85% right in sign). RPBE met it. Trends between faces are barely tested. No measured case had a halogen, a precursor or a large ligand, or was on Mo or a silicide.", "In all 26 whole reactions that were checked against tabulated enthalpies (of metal halides, carbonyls and RuO₄), all four methods put the way from the gaseous precursor to the film too far uphill, by a mean 1.6 to 1.9 eV a molecule (47% to 57% of the mean size). Their spread doesn't show this error, and how it's shared among the steps is unknown.", "A random 162 steps were searched again on PET-MAD alone, about three times as hard and from another seed. In rev-vdW-DF2 its top was over 0.1 eV lower (about 14% of a typical barrier) in 24, and that much higher in 11. Only 10 of the lower ones were converged saddles that lead to the products, and those were at most 0.5 eV lower.", "As a test of the program alone, VASP made r²SCAN+rVV10 single points on the same structures for 1099 steps of smaller fragments without spin. Its barriers differed from our DFT code's by a mean 0.004 eV (0.6% of their mean size), and by at most 0.03."], "outcome": "The top is a saddle that was converged on DFT's forces, with a negative curvature along its mode. DFT relaxations from its two sides gave the structures before and after it. Those could stop at 0.05 eV/Å, so either may be a shelf and no true minimum.", "top_above_the_reactants_eV": {"rev-vdW-DF2": 1.54, "r²SCAN+rVV10": 1.6, "optB88-vdW": 1.61, "RPBE": 1.62, "range": "0.08 eV, 5% of their mean size (0.07 eV without RPBE)"}, "reaction_energy_eV": {"rev-vdW-DF2": 0.73, "r²SCAN+rVV10": 0.81, "optB88-vdW": 0.75, "RPBE": 0.71, "range": "0.10 eV, 13% of their mean size (0.08 eV without RPBE)", "signs": "agree"}, "rates": {"about": "By transition-state theory, at kT/h over the highest in free energy of the top and the two sides, with no tunnelling, diffusion or count of equivalent paths. Where two fragments meet, a constant is per site, and is to be multiplied by both coverages. The adsorbate's atoms vibrate harmonically on a rigid slab, with imaginary modes and those under 50 cm⁻¹ raised to that, which understates the entropy of what is loosely bound.", "°C": [200, 300, 400], "forward": {"rev-vdW-DF2_zero_point_change_to_the_top_eV": -0.05, "rev-vdW-DF2_prefactor_over_the_top_at_300_°C_per_s": "1.1e+12", "log10_rate_constant_per_s": {"rev-vdW-DF2": [-3.7, -1.0, 0.9], "r²SCAN+rVV10": [-4.4, -1.6, 0.4], "optB88-vdW": [-4.5, -1.6, 0.4], "RPBE": [-4.6, -1.7, 0.3], "range": [0.9, 0.7, 0.6], "range_without_RPBE": [0.8, 0.6, 0.5]}}, "backward": {"rev-vdW-DF2_zero_point_change_to_the_top_eV": -0.14, "rev-vdW-DF2_prefactor_over_the_top_at_300_°C_per_s": "9.3e+11", "log10_rate_constant_per_s": {"rev-vdW-DF2": [4.8, 6.1, 7.0], "r²SCAN+rVV10": [5.0, 6.2, 7.1], "optB88-vdW": [4.2, 5.6, 6.6], "RPBE": [3.7, 5.2, 6.2], "range": [1.3, 1.0, 0.9], "range_without_RPBE": [0.8, 0.6, 0.5]}}}, "in_rev-vdW-DF2": {"apart": {"Hf(N(CH3)2)4(NH)*": "Hf to 4 Hf and 1 N; N to 1 Hf (×4)", "Hf(HN(CH3)2)(N(CH3)2)3N*": "Hf to 4 Hf and 1 N; N to 1 Hf (×4)"}, "along_the_path": {"before": {"eV_against_the_top_on_the_structures_mesh": -1.54, "parting_N38–H39_Å": 1.02, "forming_N15–H39_Å": 3.21, "bonded": "Hf to 4 Hf and 1 N; N to 1 Hf (×4)"}, "top": {"eV_against_the_top_on_the_structures_mesh": 0.0, "parting_N38–H39_Å": 1.37, "forming_N15–H39_Å": 1.32, "bonded": "Hf to 4 Hf and 1 N; N to 1 Hf (×4)"}, "after": {"eV_against_the_top_on_the_structures_mesh": -0.8, "parting_N38–H39_Å": 3.08, "forming_N15–H39_Å": 1.03, "bonded": "Hf to 4 Hf and 1 N; N to 1 Hf (×4)"}}, "at_the_top": {"bonds_to_the_slab_Å": {"Hf1–N(s)": [2.21], "Hf1–Hf(s)": [3.11, 3.25, 3.26, 3.28], "N6–Hf(s)": [2.31], "N24–Hf(s)": [2.29], "N33–Hf(s)": [2.37], "N38–Hf(s)": [1.99]}, "own_bonds_Å": {"Hf1–N6": 2.4, "C2–N6": 1.47, "N6–C7": 1.47, "Hf1–N15": 2.3, "C11–N15": 1.46, "N15–C16": 1.46, "Hf1–N24": 2.45, "C20–N24": 1.48, "N24–C25": 1.47, "Hf1–N33": 2.4, "C29–N33": 1.47, "N33–C34": 1.47, "Hf1–N38": 2.01, "Hf1–H39": 2.08, "N15–H39": 1.32}, "bader_charge_e": -1.5, "bader_charges_e": {"Hf1": 2.21, "C2": 0.3, "N6": -1.18, "C7": 0.3, "C11": 0.34, "N15": -1.14, "C16": 0.34, "C20": 0.28, "N24": -1.19, "C25": 0.31, "C29": 0.3, "N33": -1.2, "C34": 0.32, "N38": -1.48}, "work_function_eV": {"clean": 2.87, "with_it": 2.79}, "d_band_centre_of_the_bonded_atoms_when_clean_eV": 1.44, "largest_move_of_a_slab_atom_Å": 0.39, "wavenumbers_cm-1": "1455i 67 70 78 88 100 102 110 131 141 144 156 169 176 190 201 220 224 232 235 243 248 257 274 274 282 289 297 299 317 327 333 365 411 415 434 436 480 495 497 518 573 715 892 894 900 933 1010 1014 1019 1039 1058 1064 1067 1072 1074 1081 1087 1109 1110 1112 1116 1136 1180 1188 1193 1211 1346 1352 1357 1375 1376 1382 1390 1407 1412 1414 1416 1418 1422 1427 1431 1437 1440 1444 1446 1453 1460 1463 1465 1472 1480 1599 2632 2694 2799 2830 2836 2839 2854 2864 2868 2875 2880 2882 2888 2895 2898 2908 2909 2972 2978 3032 3039 3044 3045 3087", "structure_Å": "Hf1 0.00 0.00 2.30; C2 -1.83 2.71 2.80; H3 -1.92 2.75 3.91; H4 -0.86 3.12 2.51; H5 -2.66 3.37 2.42; N6 -1.99 1.33 2.30; C7 -3.31 0.90 2.79; H8 -3.36 0.83 3.89; H9 -3.58 -0.08 2.38; H10 -4.09 1.63 2.50; C11 1.57 0.78 5.25; H12 2.39 1.14 4.63; H13 1.85 -0.19 5.70; H14 1.45 1.50 6.09; N15 0.34 0.70 4.47; C16 -0.81 0.62 5.36; H17 -0.91 1.52 5.99; H18 -1.74 0.48 4.79; H19 -0.71 -0.24 6.05; C20 2.42 -2.54 2.76; H21 1.69 -3.26 2.36; H22 2.38 -2.60 3.86; H23 3.44 -2.86 2.46; N24 2.15 -1.17 2.26; C25 3.29 -0.38 2.72; H26 4.25 -0.73 2.23; H27 3.14 0.69 2.51; H28 3.48 -0.52 3.80; C29 -0.64 -2.61 3.35; H30 -1.12 -2.62 4.35; H31 -0.44 -3.67 3.06; H32 0.34 -2.13 3.49; N33 -1.48 -1.89 2.38; C34 -2.84 -2.33 2.70; H35 -3.13 -2.04 3.74; H36 -2.94 -3.43 2.62; H37 -3.59 -1.85 2.04; N38 0.96 1.77 2.21; H39 0.58 1.59 3.51; Hf(s) -1.99 1.21 -0.01; Hf(s) 1.18 2.02 0.25; Hf(s) -1.21 -1.99 0.02; Hf(s) 1.95 -1.18 -0.02; N(s) -0.02 0.00 0.09"}}, "run_times": ["a search for a fragment's poses with the learned potential PET-MAD (159 atoms): 2,479 s on 16 vCPUs (Intel Xeon).", "a search for a step's saddles with the learned potential PET-MAD (159 atoms): 2,148 s on 16 vCPUs (Intel Xeon).", "rev-vdW-DF2 search for a saddle and its ends in our DFT code, with the learned potential PET-MAD choosing the steps (159 atoms): 1,938 s on 16 vCPUs (AMD EPYC).", "rev-vdW-DF2 relaxation of a slab in our DFT code (120 atoms): 125 s on 16 vCPUs (AMD EPYC).", "a run of our DFT code that needed more memory, 2 runs (120 to 159 atoms): 345 to 449 s each on 16 vCPUs (AMD EPYC, Intel Xeon).", "rev-vdW-DF2 single point on a slab in our DFT code, with a search for lower electronic states, 2 runs (120 to 159 atoms): 828 to 1,102 s each on 32 vCPUs (AMD EPYC, Intel Xeon).", "r²SCAN+rVV10 single point on a slab in our DFT code, with a search for lower electronic states, 2 runs (120 to 159 atoms): 994 to 1,084 s each on 16 vCPUs (Intel Xeon).", "optB88-vdW single point on a slab in our DFT code, with a search for lower electronic states, 2 runs (120 to 159 atoms): 248 to 323 s each on 16 vCPUs (Intel Xeon).", "RPBE single point on a slab in our DFT code, with a search for lower electronic states, 2 runs (120 to 159 atoms): 203 to 226 s each on 16 vCPUs (AMD EPYC, Intel Xeon).", "rev-vdW-DF2 single point on a slab in our DFT code, with a search for lower electronic states (120 atoms): 122 s on 16 vCPUs (AMD EPYC).", "searches for saddles and their ends with a learned potential, and not DFT (159 atoms): 13 s on one shared H100.", "rev-vdW-DF2 force constants of an adsorbate by finite differences in our DFT code, 7 runs (159 atoms): 1,918 to 3,239 s each on 16 vCPUs (AMD EPYC, Intel Xeon)."]}